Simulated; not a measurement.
{"formula": "BaPtSnSi2", "space_group": "I4mm", "property": "orbital make-up of the electronic states", "method": {"name": "r²SCAN, with Löwdin's projections of the states", "program": "our DFT code", "known_error": "In our tests on 61 crystals, our DFT code and VASP agreed within 0.05 eV on a centre and 1 point on a share nine times in ten, but another choice of orbitals often changes a share by 10 to 60% of itself, and typically moves a centre by 0.1 eV, or by 0.3 for an early metal's d and 0.7 for a metal's p."}, "notes": ["Our DFT code projects the states on free atoms' orbitals, made orthogonal by Löwdin's method, and our own script averages over energy, so counts and shares are approximate.", "A shell's centre is the mean energy of the middle 80% of its filled states, over all its element's atoms, and its marks are the means around their 10% and 90% points. Its count includes its share of the bonds, so a formally empty shell has one too.", "Energies are from the Fermi level, and states are counted down to −12 eV, or −17 for Ba 5p, Sn 5s, Sn 5p and Si 3p. A shell may have gaps between its marks, so its centre is a mean and needn't be a level. Weight in a distant band can pull a mark far out, and the centre too.", "Densities of states are of both spins, and are converged to about 5%, except beside narrow peaks and in dips. Those at the Fermi level are averaged over about 0.1 eV, so beside a steep edge they take in its tail.", "The rest of the states lies in shells that aren't named, such as most elements' outer s, or in no orbital, as between the atoms. Most metals' empty p shells aren't projected on, so their neighbours' counts and shares take in part of that weight.", "The empty d shell of Ba is projected on for the shares, and not for the counts.", "The d shell of Ba is wide enough to take in part of the neighbours' states, so its weight at the Fermi level can be too high.", "These states are calculated without spin–orbit coupling, which would split Ba 5p, Pt 5d and Sn 5p."], "structure": {"cell": {"a": 4.598, "c": 10.534}, "sites": [["Ba", "2a", 0, 0, 0], ["Pt", "2a", 0, 0, 0.3395], ["Sn", "2a", 0, 0, 0.6042], ["Si", "4b", 0, 0.5, 0.2541]], "relaxed_in": "r²SCAN", "starting_structure": "a calculated one from the Open Quantum Materials Database"}, "values": {"filled_shells": {"Ba 5p": {"electrons_per_atom": 5.9, "centre_eV": -13.48, "lower_mark_eV": -13.7, "upper_mark_eV": -11.9}, "Pt 5d": {"electrons_per_atom": 9.0, "centre_eV": -3.99, "lower_mark_eV": -5.7, "upper_mark_eV": -2.1}, "Sn 5s": {"electrons_per_atom": 1.5, "centre_eV": -7.43, "lower_mark_eV": -10.7, "upper_mark_eV": -3.0}, "Sn 5p": {"electrons_per_atom": 2.9, "centre_eV": -3.26, "lower_mark_eV": -9.1, "upper_mark_eV": -0.7}, "Si 3p": {"electrons_per_atom": 2.9, "centre_eV": -3.41, "lower_mark_eV": -8.0, "upper_mark_eV": -0.8}}, "states_at_the_fermi_level_per_eV_per_atom": 0.35, "mean_states_per_eV_per_atom_in_ranges_from_the_fermi_level": {"−1.5 to 0 eV": 0.42, "−0.3 to 0 eV": 0.35, "0 to 0.3 eV": 0.32, "0 to 1.5 eV": 0.23}, "shares_at_the_fermi_level_percent": {"Si 3p": 38, "Sn 5p": 20, "Pt 5d": 13, "Ba 5d": 11, "Sn 5s": 1, "the rest": 17}, "states_at_the_fermi_level_per_eV_per_atom_of_its_element": {"Ba 5d": 0.2, "Pt 5d": 0.22, "Sn 5s": 0.024, "Sn 5p": 0.36, "Si 3p": 0.33}}, "ground_state": {"method": "r²SCAN", "program": "our DFT code", "energy_above_hull_meV_per_atom": 95, "magnetic_order": "none"}, "notes_on_the_results": {"notes": ["Within 1.5 eV of the Fermi level the density of states, per eV and atom and averaged over about 0.1 eV, is highest (0.58) at −1.00 eV. Within 1.5 eV of the Fermi level it is lowest (0.14) at +1.10 eV."]}, "run_times": {"this_property": ["Our DFT code, r²SCAN single point with density of states, 2 runs (5 atoms, 9×9×9 k-mesh, 16×16×16 k-mesh for the density of states): 47 to 49 s each on 4 vCPUs (AMD EPYC).", "Of these, the runs added for the analysis of the shells (methods run: r²SCAN) used 3.1 vCPU-minutes.", "Of these, the runs added for the analysis of the Fermi level (methods run: r²SCAN) used 3.3 vCPU-minutes.", "A calculation may also rest on runs that weren't added for it."]}}